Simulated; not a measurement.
{"formula": "Ba2BiIr3O12", "space_group": "C2/m", "property": "surface energy and work function", "of": {"face": "(2 0 -1)", "terminations": ["Bi, with Ba at 0.82 Å beneath it as cut", "Ba, with O at 0.13 Å beneath it as cut"]}, "method": {"name": "r²SCAN on a slab", "program": "dft", "known_error": "In our r²SCAN tests on four faces of Fe and Ni, work functions were 0.25 to 1.0 eV too low, and Fe's mean surface energy matched measurement; other magnets' are untested."}, "notes": ["The slab was started in the crystal's magnetic order, and no other was tried at the face.", "The surface stress is rough: in our test on one face of a metal, it went from 0.8 to 1.9 N/m with the mesh and the thickness.", "The moments are sizes, for each element's outermost atoms, however deep those lie. Each is within a sphere whose radius is about 0.4 of its atom's shortest bond, so a change in that bond at the face changes the value by that alone.", "The cut breaks 13.8 Ba–O (2.72 to 2.95 Å) and 9.2 Bi–O (2.19 to 2.46 Å) bonds per nm², for the two new faces together.", "The slab's two sides differ, so its energy and stress are their means, and any pair of numbers is in the order of the terminations.", "The slab is bare and stoichiometric. A learned potential (PET-OMat) chose its cut and starting positions, from which r²SCAN relaxed it, with its middle held. A reconstruction may have been missed, and no other thickness was tried.", "The values leave out spin–orbit coupling.", "The remaining notes are on the crystal's structure and ground state.", "Without a U, r²SCAN can turn an insulating oxide or halide with moments into a metal.", "The magnetic orders were compared without spin–orbit coupling, which is strong on Ir, and can change which is lowest.", "r²SCAN can give a metal moments that are too large, or that the real one lacks, and can choose the wrong order."], "caution": "Some of these results are doubtful; see the notes after them.", "values": {"mean_surface_energy_J_per_m2": 0.64, "work_function_eV": [3.8, 4.65], "mean_tensile_surface_stress_averaged_over_directions_N_per_m": -0.5, "outer_atoms_move_out_from_slab_middle_A": [{"Bi": -0.2}, {"Ba": -0.59}], "moment_within_spheres_of_topmost_atoms_μB": [{"Ir": 0.62}, {"Ir": {"least": 0.07, "greatest": 0.42}}], "their_moment_within_spheres_in_the_crystal_μB": [{"Ir": 0.67}, {"Ir": 0.67}]}, "structure": {"cell": {"a": 12.221, "b": 6.993, "c": 7.278, "beta": 125.68}, "sites": [["Ba", "4i", 0.3984, 0, 0.6557], ["Bi", "2a", 0, 0, 0], ["Ir", "2c", 0, 0, 0.5], ["Ir", "4e", 0.25, 0.25, 0], ["O", "4i", 0.1012, 0, 0.3664], ["O", "4i", 0.2228, 0, 0.077], ["O", "8j", 0.1091, 0.3051, 0.0277], ["O", "8j", 0.1167, 0.2142, 0.6792]], "relaxed_in": "r²SCAN", "starting_structure": "a calculated one from the Alexandria database", "slab": {"atoms": 36, "thickness_A": 11.7, "surface_cell": {"a": 6.99, "b": 7.12, "gamma": 119.4}}}, "ground_state": {"method": "r²SCAN", "program": "dft", "energy_above_hull_meV_per_atom": 39, "magnetic_order": "antiferromagnetic"}, "notes_on_the_results": {"notes": ["Relaxed in a learned potential, the crystal itself gains a little by distorting, which may have lowered this surface energy by up to 0.04 J/m².", "Another cut of this face, which the learned potential puts about as low or lower, wasn't calculated to the end or failed a check.", "The remaining notes are on the crystal's structure and ground state.", "The crystal's relaxation began in space group R-3m with 18 atoms in the primitive cell, and didn't keep that symmetry.", "Against the structure on which the magnetic orders were first compared, the lowest one's relaxation strains the crystal by up to 2.6% and shifts atoms by up to 0.80 Å."]}, "run_times": {"this_property": ["The learned potential PET-OMat, first guess at the structure, which DFT may not use (36 atoms): 13 s on 4 vCPUs (AMD EPYC).", "The learned potential PET-OMat, screening and relaxations of candidate slabs, 4 runs: from 5.0 min (at most 96 atoms, 1 face) to 21 min (at most 159 atoms, 8 faces) on 16 vCPUs (AMD EPYC), summing to 47 min.", "r²SCAN relaxation in a fixed cell, 4 runs (spin-polarised, cell with vacuum): from 2.6 min (36 atoms, 36 k-points, 8 steps) to 18 min (108 atoms, 18 k-points, 9 steps) on 16 vCPUs (Intel Xeon), summing to 39 min.", "r²SCAN single point, 8 runs (spin-polarised): from 3.2 min (36 atoms, 64 k-points, cell with vacuum) to 16 min (108 atoms, 32 k-points, cell with vacuum) on 16 vCPUs (Intel Xeon), summing to 76 min.", "Together these used 43 vCPU-hours.", "These runs were for 4 cuts of its faces together."]}}